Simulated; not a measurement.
{"formula": "Cs2HfTe3O12", "space_group": "R-3m", "property": "orbital make-up of the electronic states", "method": {"name": "r²SCAN, with Löwdin's projections of the states", "program": "our DFT code", "known_error": "In our tests on 61 crystals, our DFT code and VASP agreed within 0.05 eV on a centre and 1 point on a share nine times in ten, but another choice of orbitals often changes a share by 10 to 60% of itself, and typically moves a centre by 0.1 eV, or by 0.3 for an early metal's d and 0.7 for a metal's p."}, "notes": ["Our DFT code projects the states on free atoms' orbitals, made orthogonal by Löwdin's method, and our own script averages over energy, so counts and shares are approximate.", "A shell's centre is the mean energy of the middle 80% of its filled states, over all its element's atoms, and its marks are the means around their 10% and 90% points. Its count includes its share of the bonds, so a formally empty shell has one too.", "What a shell has below the lowest energy that is counted, as in the 2s bands of N, O and F, is left out, so its count can be short.", "Energies are from the valence-band top, and states are counted down to −12 eV, or −17 for Cs 5p and Te 5s. A shell may have gaps between its marks, so its centre is a mean and needn't be a level. Weight in a distant band can pull a mark far out, and the centre too.", "The shares of the highest filled and the lowest empty state are means over any states that are degenerate with them. Those within 0.3 eV can differ, since a flatter band nearby can outweigh that state.", "The rest of the states lies in shells that aren't named, such as most elements' outer s, or in no orbital, as between the atoms. Most metals' empty p shells aren't projected on, so their neighbours' counts and shares take in part of that weight.", "The empty d shell of Cs isn't projected on, so the other atoms' shares take in part of that weight.", "These states are calculated without spin–orbit coupling, which would split Cs 5p, Hf 5d and Te 5p.", "The remaining notes are on the crystal's structure and ground state.", "The gap in r²SCAN is typically 20 to 30% too narrow, by our tests."], "structure": {"cell": {"a": 7.255, "c": 18.166}, "sites": [["Cs", "6c", 0, 0, 0.3737], ["Hf", "3a", 0, 0, 0], ["Te", "9d", 0.5, 0, 0.5], ["O", "18h", 0.1304, 0.8696, 0.1882], ["O", "18h", 0.1331, 0.8669, 0.9337]], "relaxed_in": "r²SCAN", "starting_structure": "a calculated one from the Alexandria database"}, "values": {"filled_shells": {"Cs 5p": {"electrons_per_atom": 6.0, "centre_eV": -5.68, "lower_mark_eV": -5.9, "upper_mark_eV": -4.6}, "Hf 5d": {"electrons_per_atom": 1.7, "centre_eV": -3.11, "lower_mark_eV": -6.3, "upper_mark_eV": -1.1}, "Te 5s": {"electrons_per_atom": 0.7, "centre_eV": -9.71, "lower_mark_eV": -10.9, "upper_mark_eV": -6.2}, "Te 5p": {"electrons_per_atom": 1.2, "centre_eV": -5.59, "lower_mark_eV": -8.3, "upper_mark_eV": -3.2}, "O 2p": {"electrons_per_atom": 5.0, "centre_eV": -2.2, "lower_mark_eV": -6.1, "upper_mark_eV": -0.4}}, "shares_within_0.3_eV_of_the_valence_band_top_percent": {"O 2p": 97, "Hf 5d": 1, "the rest": 2}, "shares_within_0.3_eV_of_the_conduction_band_bottom_percent": {"O 2p": 40, "Te 5s": 34, "Hf 5d": 6, "the rest": 21}, "shares_of_the_highest_filled_state_percent": {"O 2p": 99, "the rest": 1}, "shares_of_the_lowest_empty_state_percent": {"O 2p": 38, "Te 5s": 34, "Hf 5d": 6, "the rest": 23}}, "ground_state": {"method": "r²SCAN", "program": "our DFT code", "energy_above_hull_meV_per_atom": 0, "magnetic_order": "none"}, "notes_on_the_results": {"notes": ["The highest energy at which Cs 5p holds most of the states is −5.50 eV, with no empty range between that and the next filled states."]}, "run_times": {"this_property": ["Our DFT code, r²SCAN single point with density of states (18 atoms, 5×5×5 k-mesh, 10×10×10 k-mesh for the density of states): 22 s on 16 vCPUs (Intel Xeon)."]}}